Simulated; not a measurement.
{"title": "A matched pair for the selective deposition of HfO₂: HfCp(NMe₂)₃, with no inhibitor, on Cu(111) and on ZnO", "precursor": "HfCp(NMe₂)₃ [(cyclopentadienyl)tris(dimethylamido)hafnium]", "series": ["Selective deposition: each precursor, with no inhibitor, on two surfaces. The first is bare Cu(111), and the second is hydroxylated wurtzite ZnO(0001), with 5.6 bridging OH per nm²", "Selective deposition: HfCp(NMe₂)₃ [(cyclopentadienyl)tris(dimethylamido)hafnium], with no inhibitor, on two surfaces. The first is bare Cu(111), and the second is each member in turn"], "method": "Plane-wave PAW DFT, on periodic slabs. Learned potentials quenched any glass and proposed the poses and paths, and r²SCAN+rVV10 refined the lowest, so it gives the structures, bond lengths and charges. The other functionals' energies are single points on those structures, with hybrids only where the slab has a gap. A lower pose or path may exist, and only a few sorts of first reaction were searched.", "known_errors": "Such calculations failed our test of whether they predict a measured selectivity. A kinetic rule, which we fixed beforehand, turned their energies into a call of growth on one surface, on the other, or with no selectivity. It was right for 22 of 50 published cases (44%), where always saying “no selectivity” is right for 25. Of the 25 selective cases it got 6 and had 3 backwards, and it called 9 of the other 25 selective. Where all the functionals agreed it was right for 19 of 38. On 24 further cases it got 11, as does that same guess. This tests the slabs, the energies and that rule together, and says nothing of any one energy's accuracy. The simpler comparisons of rates that are given here weren't tested themselves, and neither they nor the methods' agreement should be read as a forecast of whether or where a film grows. Each surface is one small, ideal patch, which is taken to stay as it is. A rate is that of the most reactive site that was found, however scarce, so a face with few such sites can seem as reactive as one with many. Steps, grain boundaries, dirt, later reactions, the precursor's decomposition in the gas and the growth of nuclei are left out, so a ratio of first steps' rates isn't a film's selectivity. This method's transition states missed our check against measurements: r²SCAN+rVV10 put 18 of 19, mostly of small molecules on silicon and metals, lower against the gas than experiments do, and was off by 0.38 eV on average (76% of their mean size, or 3.7 decades in a rate at 250 °C), and rev-vdW-DF2 by 0.30 eV (59%). A second check judged r²SCAN+rVV10's mean errors by pass marks that we fixed beforehand. Its measurements are mostly of small molecules, and its desorptions mostly of weakly bound ones, near 200 K. The 55 free-energy barriers to desorption from metals were 22% off, mostly too high, which passes, but is no better than guessing one value for all (rev-vdW-DF2 was 30% off, mostly too low, and misses). Without Au and Ag r²SCAN+rVV10's error is 32%, which would miss. The 31 on bare oxides and graphite were 18% off, which passes (rev-vdW-DF2 was 29% off, and misses). The 20 prefactors of desorption were 1.5 decades off, mostly too high, which only just passes, but is no better than guessing one value for all. The 16 free-energy barriers to a first reaction on metals were 26% off, mostly too low, which misses (rev-vdW-DF2 was 26% off, mostly too low, and misses). The 14 free-energy barriers to a layer's decomposition on metals were 51% off, mostly too high, which misses, and is no better than guessing one value for all (rev-vdW-DF2 was 50% off, and misses). The worst was four times too high, in a perfect layer that left its fragments no free site, and 3 more layers gave no value. The 10 chances that a precursor reacts at a collision were 4.2 decades off, too high in 8, which misses, and is no better than guessing one value for all (rev-vdW-DF2 was 4.0 decades off, too high in 8, and misses). About half of those references are our estimates from the dose that saturates a face, whereas the calculation is for its best site. The 12 chances that H₂ or CH₄ reacts at a collision with a metal were 1.6 decades off, too high in 12, which passes (rev-vdW-DF2 was 1.0 decades off, too high in 10, and passes). The 43 full layers' densities were 27% off, which misses. On metals the outcome was right for 42 of 43 molecules that react on heating, and 18 of 27 that leave whole, which misses. Another 5 of its slowest cases hadn't ended. No rate was checked for a precursor of Mo, Ru or Hf, on a native oxide, or for any precursor on a layer.", "definitions": "Energies are electronic ones, in eV, with no zero-point term. A binding energy, a top and a reaction energy count from the surface and the molecule apart, and are negative where they lie lower. A reaction's top is its highest saddle, or what stands in for one, and its products may lie higher still. Its barrier is that top above the whole molecule's bound state, as it's given. No barrier was searched between that state and the gas or a path's start, so the desorption barrier is taken as the binding's size. A reaction's values are those of the site where its path was followed, and its product may lie lower at another. A table of the fastest reaction's rates takes each method's own fastest at each temperature. A star marks what is bound to the surface, and ·H a molecule or ligand that has taken up a hydrogen.", "rates": {"about": "Rates are by transition-state theory, from each named method's energies on r²SCAN+rVV10's structures, with a value for each temperature. The spread is the range of the methods' logarithms. rev-vdW-DF2 and optB88-vdW are close kin, so their agreement shows little. Gases are ideal, with their translation, rigid rotation, symmetry number and spin. Calculated vibrations are r²SCAN+rVV10's harmonic ones, of the whole molecule and of the surface's light atoms that it engages. A small imaginary one counts as real, and any under 50 cm⁻¹ is raised to that. Estimated vibrations come from a rule of ours, which turns a gas's rigid motions into soft vibrations and is fitted to calculated ones, so their prefactors are only typical ones. On 919 calculated states, most of them outside that fit, it misses the free energy's thermal part by 12% on average (about 13-fold in a rate at 280 °C), and by far more with bulky ligands, so it's shifted to match a like calculated state where there is one. Every site is taken to cover 0.2 nm², to match the calculated one, to ignore its neighbours and to trap each molecule that strikes it while it's empty. Desorption follows from that by detailed balance. “At once” marks a constant over kT/h, about 10¹³ s⁻¹, where this theory fails and no spread is given. A reaction's rate is how fast an unreacted site is converted for good, if that were its only reaction. A product can fall back until its by-product leaves, or until a further step uses it up, which is assumed to take a second. Only the time that a site spends unreacted is counted, so a rate can exceed that step's. An H atom that splits off an arriving molecule on a metal is assumed not to return. The rate includes the wait for a molecule, so it can't exceed the collisions, and methods that all reach that limit may still differ on the barrier. Tunnelling, other conformers and a weakly bound molecule's free gliding are left out, so the spread isn't the whole error. These are single steps on an ideal face, and not rates of growth.", "celsius": [150, 250, 350], "pressures_Pa": {"precursor": 10}}, "surfaces": {"Cu(111)": {"is": "bare Cu(111)", "work_function_eV": {"r²SCAN+rVV10": 4.93}}, "ZnO": {"is": "hydroxylated wurtzite ZnO(0001), with 5.6 bridging OH per nm²", "note": "The slab is undoped, so the field of the crystal's spontaneous polarisation isn't screened by carriers.", "slab's_band_edges_from_the_vacuum_eV": {"r²SCAN+rVV10": {"highest_filled": -4.23, "lowest_empty": -2.67}, "HSE06-D3(BJ)": {"highest_filled": -4.99, "lowest_empty": -2.13}}}}, "precursor_on_the_clean_surfaces": {"Cu(111)": {"cell": "0.88 nm², 64 atoms before the gas, 4×4 k-points and 510 eV", "doubts": ["Some of these results are doubtful; see the notes after them."], "whole_molecule": {"held_by": "3 bonds between its N and the face's Cu and 3 bonds between its Hf and the face's Cu", "shortest_distances_Å": {"its N to the face's Cu": 2.24, "its Hf to the face's Cu": 3.09}, "its_most_stretched_bond": "Hf–N, by 4%", "bader_charge_of_the_bound_molecule_e": 0.0, "binding_energy_eV": {"r²SCAN+rVV10": -1.37, "rev-vdW-DF2": -0.8, "optB88-vdW": -1.01, "spread": "0.57 eV (42%)"}, "vibrations": "calculated", "desorption": {"log10_prefactor_per_second_at_250_C": 21.4, "log10_rate_constant_per_second": {"r²SCAN+rVV10": [5.9, 8.9, 10.8], "rev-vdW-DF2": [12.6, "at once", "at once"], "optB88-vdW": [10.1, 12.3, "at once"], "spread": [6.7, null, null]}}}, "fastest_reaction_by_r²SCAN+rVV10_at_250_C": {"equation": "HfCp(NMe₂)₃ → C₁₁H₂₂HfN₃* + H*, by C–H scission", "doubts": ["Some of these results are doubtful; see the notes after them."], "sort": "scission of one of its C–H bonds", "lengths_at_its_top_Å": {"C–H, parting": 1.83}, "bader_charge_of_the_gas's_atoms_at_its_end_e": 0.03, "barrier_eV": {"r²SCAN+rVV10": 0.72, "rev-vdW-DF2": 0.46, "optB88-vdW": 0.47, "spread": "0.26 eV (36%)"}, "top_eV": {"r²SCAN+rVV10": -0.64, "rev-vdW-DF2": -0.34, "optB88-vdW": -0.53, "spread": "0.30 eV (47%)"}, "reaction_energy_eV": {"r²SCAN+rVV10": -0.87, "rev-vdW-DF2": -0.5, "optB88-vdW": -0.7, "spread": "0.37 eV (43%)"}, "vibrations": "calculated", "log10_prefactor_per_second_at_250_C": 15.0, "notes_on_the_results": {"doubts": ["By r²SCAN+rVV10 at 250 °C its H could return within a second, so its rate holds only if that H is carried off."]}}, "log10_rate_of_the_fastest_reaction_per_site_per_second": {"r²SCAN+rVV10": [4.1, 3.9, 3.3], "rev-vdW-DF2": [2.5, 1.6, 0.9], "optB88-vdW": [4.0, 3.3, 2.5], "spread": [1.6, 2.3, 2.4]}, "other_reactions": [{"equation": "HfCp(NMe₂)₃ → Hf(C₅H₅)(NMe₂)₂* + NMe₂*", "doubts": ["Some of these results are doubtful; see the notes after them."], "r²SCAN+rVV10": {"top_eV": -0.77, "reaction_energy_eV": -1.3}, "notes_on_the_results": {"doubts": ["At 250 °C its product mostly falls back.", "On its path the molecule comes near its periodic image, so the values include that contact."]}}, {"equation": "HfCp(NMe₂)₃ → Hf(NMe₂)₃* + C₅H₅*", "doubts": ["Some of these results are doubtful; see the notes after them."], "r²SCAN+rVV10": {"top_eV": -0.23, "reaction_energy_eV": -1.75}, "notes_on_the_results": {"doubts": ["Another proposed path, which might be lower, came to nothing in DFT.", "On its path the molecule comes near its periodic image, so the values include that contact.", "Its reaction energy is that of a lower form of the product, to which no way was calculated."]}}], "notes_on_the_results": {"doubts": ["The bound molecule comes within 2.3 Å of its periodic image, so its energy includes that contact."]}}, "ZnO": {"cell": "1.08 nm², 114 atoms before the gas, 1×1 k-points and 540 eV", "doubts": ["Some of these results are doubtful; see the notes after them."], "whole_molecule": {"held_by": "2 bonds between its Hf and the face's O, 1 bond between its N and the face's Zn and 1 hydrogen bond between its N and the face's H", "shortest_distances_Å": {"its Hf to the face's O": 2.2, "its N to the face's Zn": 2.01, "its N to the face's H": 1.87}, "its_most_stretched_bond": "Hf–N, by 22%", "bader_charge_of_the_bound_molecule_e": 0.05, "binding_energy_eV": {"r²SCAN+rVV10": -2.3, "rev-vdW-DF2": -1.85, "optB88-vdW": -2.21, "HSE06-D3(BJ)": -2.36, "spread": "0.51 eV (22%)"}, "vibrations": "calculated", "desorption": {"log10_prefactor_per_second_at_250_C": 22.9, "log10_rate_constant_per_second": {"r²SCAN+rVV10": [-3.3, 1.7, 5.1], "rev-vdW-DF2": [2.1, 6.1, 8.7], "optB88-vdW": [-2.1, 2.7, 5.9], "HSE06-D3(BJ)": [-3.9, 1.2, 4.7], "spread": [6.0, 4.9, 4.0]}}}, "fastest_reaction_by_r²SCAN+rVV10_at_250_C": {"equation": "O–H* + HfCp(NMe₂)₃ → O–Hf(C₅H₅)(NMe₂)₂* + HNMe₂", "sort": "exchange of its NMe₂ with the face's O–H", "lengths_at_its_top_Å": {"O–H, parting": 1.17, "H–N, forming": 1.35, "Hf–O, forming": 2.2}, "barrier_eV": {"r²SCAN+rVV10": 0.11, "rev-vdW-DF2": 0.1, "optB88-vdW": 0.12, "HSE06-D3(BJ)": 0.14, "spread": "0.04 eV (36%)"}, "top_eV": {"r²SCAN+rVV10": -2.19, "rev-vdW-DF2": -1.75, "optB88-vdW": -2.09, "HSE06-D3(BJ)": -2.22, "spread": "0.47 eV (21%)"}, "reaction_energy_with_the_by_product_in_the_gas_eV": {"r²SCAN+rVV10": -2.41, "rev-vdW-DF2": -1.99, "optB88-vdW": -2.28, "HSE06-D3(BJ)": -2.5, "spread": "0.51 eV (21%)"}, "desorption_barrier_of_the_by_product_eV": {"r²SCAN+rVV10": 0.3, "rev-vdW-DF2": 0.27, "optB88-vdW": 0.37, "HSE06-D3(BJ)": 0.23, "spread": "0.14 eV (47%)"}, "vibrations": "calculated", "log10_prefactor_per_second_at_250_C": 12.5, "notes_on_the_results": {"doubts": ["A path with a saddle 0.18 eV lower was passed over, for its poorer product or its other stages."]}}, "log10_rate_of_the_fastest_reaction_per_site_per_second": {"r²SCAN+rVV10": [4.1, 4.1, 4.0], "rev-vdW-DF2": [4.1, 4.1, 4.0], "optB88-vdW": [4.1, 4.1, 4.0], "HSE06-D3(BJ)": [4.1, 4.1, 4.0], "spread": [0.0, 0.0, 0.0]}, "other_reactions": [{"equation": "HfCp(NMe₂)₃ → Hf(C₅H₅)(NMe₂)₂* + NMe₂*", "doubts": ["Some of these results are doubtful; see the notes after them."], "r²SCAN+rVV10": {"reaction_energy_eV": -2.38}, "notes_on_the_results": {"doubts": ["At 250 °C its product mostly falls back.", "Its saddle is very loose, or another motion's.", "Its reaction energy is that of a lower form of the product, to which no way was calculated."]}}], "notes_on_the_results": {"doubts": ["The face has rearranged under the bound molecule, in that 5 of its Zn–O bonds parted. The binding includes that, and no barrier to it was searched for.", "The bound molecule has a bond far longer than in the gas (Hf–N, by 22%), so it's only loosely called whole.", "The lowest pose, at -2.43 eV in r²SCAN+rVV10, has one of the molecule's own bonds open. It isn't taken as the bound molecule, as a reaction's path opens such a bond on its way. That can be easy, and a molecule that settles in that pose is held more firmly, and may face higher barriers, than is given."]}}}, "comparison": {"about": "These are calculated steps on ideal slabs, and no forecast of whether or where a film grows, even where the methods agree. A rule that we built on such steps called 22 of 50 published cases of selective deposition rightly (44%), where always saying “no selectivity” gets 25. What follows comes from the same states as the rates above. The precursor's uptake is how often an empty site gains it for at least a second. Where the bound molecule stays that long, every collision is assumed to count, less any that a calculated saddle before that state turns back. Otherwise it's the collisions times the chance of its likeliest reaction that leaves its central atom there. It has a range where a product can fall back or carry that atom off, or where the whole molecule, if it ignored its neighbours, would fill most sites but leaves within a second, as the further step that uses that state up takes a second or no time. Where r²SCAN+rVV10 has a by-product leave within that second, its calculated exit is the further step, and gives no range.", "log10_of_the_precursor's_uptake_on_Cu(111)_over_that_on_ZnO": {"r²SCAN+rVV10": [0.0, -0.1, -0.8], "rev-vdW-DF2": [-1.6, -2.5, -3.1], "optB88-vdW": [-0.1, -0.8, -1.6], "spread": [1.6, 2.4, 2.3]}, "at_250_C": "By r²SCAN+rVV10, on Cu(111) the precursor is taken up by reacting (HfCp(NMe₂)₃ → C₁₁H₂₂HfN₃* + H*, by C–H scission), at about 10^4 s⁻¹. On Cu(111) that holds only if the H that it loses doesn't return, which is unlikely unless it reacts further, as the step is uphill in free energy even with that H gone as H₂. On ZnO the precursor is taken up by reacting (O–H* + HfCp(NMe₂)₃ → O–Hf(C₅H₅)(NMe₂)₂* + HNMe₂), at about 10^4 s⁻¹. Its calculated uptake is within tenfold on the two by r²SCAN+rVV10 and optB88-vdW, but at least tenfold faster on ZnO by rev-vdW-DF2. It's over 1 s⁻¹ on both by all 3 methods."}, "run_times": {"about": "Measured hours of all the calculations that this pair draws on, most of which other records share. A card is a GPU.", "programs": ["dft", "dft", "PET-MAD-S 1.6.0", "dft-python", "simple-dftd3 1.7"], "r²SCAN+rVV10": {"core_hours": 1129.74}, "rev-vdW-DF2": {"core_hours": 56.16}, "optB88-vdW": {"core_hours": 48.9}, "HSE06-D3(BJ)": {"core_hours": 60.28}, "searches, and other runs": {"core_hours": 297.39, "card_hours": 0.2}}}